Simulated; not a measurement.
{"formula": "ZrRu2Si2", "space_group": "I4/mmm", "property": "plasma frequency and Fermi velocity", "method": {"name": "r²SCAN", "program": "The DFT code and BoltzTraP2 26.3.1", "known_error": "In our tests on 28 metals, its plasma frequencies missed the measured ones by 13% in the median and were mostly too high, most of all in the magnets Fe and FeSn, at 1.7 and 2.6 times the measured."}, "notes": ["BoltzTraP2 interpolated the bands from 264 irreducible k-points. The sums over the Fermi surface are at 300 K, without spin–orbit coupling. The plasma frequency is Drude's, unscreened. All electrons are taken to have one mean free path λ, which isn't calculated. Correlations that make electrons heavier are left out."], "values": {"plasma_frequency_eV": 5.15, "rms_fermi_velocity_1e5_m_per_s": 7.05, "resistivity_times_mean_free_path_1e-16_ohm_m2": 13.3, "lowest_plasma_frequency_eV": 4.52, "highest_plasma_frequency_eV": 6.23, "resistivity_times_mean_free_path_along_best_axis_1e-16_ohm_m2": 9.88, "resistivity_times_mean_free_path_along_worst_axis_1e-16_ohm_m2": 16.1}, "structure": {"cell": {"a": 4.078, "c": 9.329}, "sites": [["Zr", "2a", 0, 0, 0], ["Ru", "4d", 0, 0.5, 0.25], ["Si", "4e", 0, 0, 0.3732]], "relaxed_in": "r²SCAN", "starting_structure": "a calculated one from the Open Quantum Materials Database"}, "ground_state": {"method": "r²SCAN", "program": "dft", "energy_above_hull_meV_per_atom": 26, "magnetic_order": "none"}, "notes_on_the_results": {"notes": ["The plasma frequency is 4.52 eV in the ab plane and 6.23 along c, with a root mean square of 5.15. On their own k-mesh, these sums have 0.32 states per eV and atom at the Fermi level.", "The resistivity times λ is 16.1 × 10⁻¹⁶ Ω m² in the ab plane and 9.88 along c, with a harmonic mean of 13.3."]}, "run_times": {"this_property": ["r²SCAN single point with band energies, 3 runs (5 atoms, 600 k-points): from 8 s (bands at 100 k-points) to 16 s (bands at 320 k-points) on 4 vCPUs (AMD EPYC), summing to 35 s.", "BoltzTraP2, band interpolation and Boltzmann transport, 2 runs (5 atoms, 6 bands): 9 s (100 irreducible k-points) and 9 s (264 irreducible k-points) on 4 vCPUs (AMD EPYC).", "Together these used 3.5 vCPU-minutes."]}}